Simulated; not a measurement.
{"material": "amorphous Hf₄₃Zr₃₉Ta₁₈ oxide", "family": "amorphous high-κ oxides", "design": {"base": "Hf", "second": "Ta", "second_percent": 18, "third": "Zr", "third_percent": 39, "fourth": null, "fourth_percent": 0, "nitrogen": 0}, "nominal_atomic_percent": {"Hf": 13.92, "O": 67.64, "Ta": 5.83, "Zr": 12.62}, "method": "One cell of this glass, which learned potentials quenched from the melt and DFT then relaxed. One cell's values scatter about the glass's. Springs kept the hot anions from pairing. So fast a quench leaves more disorder than a real glass has, and the composition may really crystallise or unmix. VASP then calculated the cells in r²SCAN+rVV10 at one k-point, without spin. A cell counts as relaxed if no force is over 0.15 eV/Å. A learned potential proposes how the ions follow a strain or a field, and directions in which it slides are pinned. That can leave one cell's modulus a fifth too high. The moduli are Voigt's averages, an upper bound. Neighbours are counted within 1.32 times the cation's usual distance to its three nearest anions, and their means are over the cations. The mean bond length averages each kind of bond's median. The formation energy is from the elements' crystals and molecules, whose runs had their own cutoff and k-meshes, with no correction. The electrons' responses are plain r²SCAN's. The spectrum is of independent electrons on a finer mesh, with the empty bands raised by HSE06's shift. Tauc's line is fitted where α is 30,000 to 200,000 per cm, and no gap is given where it ends well below the cells' lowest transitions. The index is at 633 nm, from ε∞ in a finite field, with that spectrum's dispersion.", "check_against_measurements": {"summary": "Against measurements on dense films and bulk glasses of oxides and oxynitrides, this method's mean error, and its root-mean-square error in a change, were: density 1% low and 5% (45 cases); Young's modulus 18% low and 21% (29 cases); index 1% high and 3% (34 cases); dielectric constant κ 3% low and 37% (76 cases); Tauc gap 13% low and 23% (31 cases, and 1 with no value). Over amorphous materials of all sorts, they were 1% high and 2% for 50 bond lengths, and 1% high and 13% for 53 coordination numbers. No formation energy or thermal conductivity was compared.", "properties": {"density": {"bar": "met", "least_change_taken_as_resolved": "12%"}, "Young's modulus": {"bar": "missed, with an error in a change of 21% (23% among films), against a bar of 11% and 64% for predicting no change", "least_change_taken_as_resolved": "26%"}, "refractive index": {"bar": "missed, with an error in a change of 4.1% among films, against a bar of 3.5% and 19% for predicting no change", "least_change_taken_as_resolved": "7%"}, "dielectric constant κ": {"bar": "missed, with an error in a change of 37% (45% among films), against a bar of 15% and 90% for predicting no change", "least_change_taken_as_resolved": "57%"}, "Tauc gap": {"bar": "missed, with an error in a change of 23%, against a bar of 9% and 39% for predicting no change", "least_change_taken_as_resolved": "26%"}, "mean bond length": {"bar": "missed, with an error in a change of 2.7% among films, against a bar of 2% and 22% for predicting no change", "least_change_taken_as_resolved": "4%"}, "mean coordination number": {"bar": "missed, with an error in a change of 13% (15% among films), against a bar of 10% and 69% for predicting no change", "least_change_taken_as_resolved": "17%"}}}, "known_limit": "In the comparison with measurements, five of nine films with much La or Zr had a calculated κ of 1.6 to 1.8 times the measured one, though two of LaLuO₃ had a third too little. So a rise in κ that comes from adding either may not be real.", "atoms_in_the_cell": {"Hf": 14, "O": 67, "Ta": 6, "Zr": 12}, "density_g_per_cm3": 7.8, "youngs_modulus_gpa": 136.449, "mean_coordination": 6.406, "mean_bond_length_angstrom": 2.099, "formation_energy_ev_per_atom": -3.579, "static_dielectric_constant": 21.245, "refractive_index": 2.148, "tauc_gap_ev": 4.977, "bulk_modulus_gpa": 123.27, "shear_modulus_gpa": 51.862, "electronic_dielectric_constant": 4.459, "hse06_gap_between_levels_at_gamma_ev": 5.044, "failures": [], "structure_from_the_learned_potential": {"cubic_cell_side_angstrom": 10.738, "positions_angstrom": {"Hf": [[2.052, 7.371, 7.737], [7.396, 4.158, 7.256], [7.682, 10.416, 10.315], [3.659, 0.238, 4.483], [9.424, 6.572, 2.432], [2.262, 4.527, 10.031], [10.373, 10.429, 1.567], [9.272, 7.062, 6.851], [3.382, 1.98, 1.605], [7.974, 3.061, 1.027], [6.911, 6.052, 4.621], [0.532, 8.729, 4.684], [2.749, 9.675, 10.549], [10.035, 4.086, 9.062]], "O": [[5.711, 4.717, 5.887], [6.974, 4.569, 0.432], [2.106, 8.064, 3.445], [7.204, 9.316, 3.277], [9.781, 3.268, 0.122], [9.022, 7.982, 8.673], [0.744, 3.558, 3.842], [6.345, 2.422, 7.866], [5.667, 6.634, 0.474], [2.781, 5.632, 4.447], [2.392, 1.545, 3.361], [7.465, 6.844, 2.816], [0.687, 5.667, 1.968], [10.424, 10.172, 3.552], [6.318, 4.591, 3.309], [3.023, 5.977, 8.851], [7.264, 2.244, 2.758], [8.62, 0.231, 8.44], [4.408, 6.78, 2.763], [1.482, 10.705, 0.978], [4.704, 9.37, 3.676], [6.83, 10.075, 6.805], [1.483, 2.183, 5.841], [1.76, 10.489, 4.965], [3.71, 3.408, 8.963], [6.577, 0.543, 4.677], [0.872, 8.698, 8.822], [3.28, 5.378, 0.818], [8.959, 2.95, 7.801], [8.34, 5.452, 5.88], [9.17, 4.428, 2.369], [3.421, 8.929, 8.699], [5.968, 10.27, 1.158], [3.016, 3.932, 6.6], [9.567, 0.975, 5.692], [4.788, 3.079, 0.611], [5.475, 7.404, 4.99], [10.437, 1.779, 2.361], [6.035, 7.949, 8.387], [1.768, 3.205, 0.945], [8.647, 5.501, 8.412], [5.91, 10.598, 9.263], [10.133, 8.321, 1.607], [2.102, 8.149, 5.869], [10.215, 9.041, 6.513], [3.736, 0.769, 0.005], [3.853, 8.633, 1.036], [1.605, 7.926, 0.263], [8.392, 0.298, 1.444], [4.909, 1.181, 2.87], [3.903, 0.893, 8.044], [4.216, 2.035, 5.277], [4.537, 9.637, 6.072], [0.851, 0.589, 8.094], [7.735, 7.94, 5.574], [7.275, 8.494, 0.106], [6.133, 5.17, 8.57], [1.108, 3.281, 8.792], [8.932, 6.407, 0.303], [3.992, 3.63, 3.026], [7.088, 1.741, 10.509], [0.527, 5.631, 9.837], [0.379, 6.44, 7.159], [3.794, 6.756, 6.644], [10.077, 7.17, 4.27], [9.855, 9.882, 10.274], [7.443, 2.866, 5.549]], "Ta": [[6.365, 9.226, 5.101], [10.312, 10.041, 8.197], [5.12, 9.481, 7.964], [0.187, 3.699, 2.056], [3.509, 7.283, 4.716], [6.753, 0.358, 2.633]], "Zr": [[2.677, 3.527, 4.638], [2.49, 6.976, 1.761], [0.353, 1.278, 4.407], [5.182, 1.904, 9.484], [7.871, 1.192, 6.657], [5.792, 8.243, 1.746], [5.187, 4.904, 1.565], [2.383, 2.12, 7.63], [10.37, 7.635, 10.334], [4.383, 5.055, 7.548], [7.2, 6.629, 9.836], [5.87, 2.836, 4.3]]}}, "structure_relaxed_by_dft": {"cubic_cell_side_angstrom": 10.698, "positions_angstrom": {"Hf": [[2.06, 7.336, 7.716], [7.386, 4.151, 7.218], [7.673, 10.376, 10.284], [3.635, 0.222, 4.467], [9.384, 6.561, 2.414], [2.28, 4.493, 9.982], [10.351, 10.414, 1.556], [9.262, 7.017, 6.793], [3.336, 1.939, 1.598], [7.959, 3.071, 1.043], [6.882, 6.023, 4.588], [0.53, 8.7, 4.661], [2.728, 9.64, 10.498], [10.02, 4.105, 9.017]], "O": [[5.688, 4.668, 5.837], [6.93, 4.537, 0.408], [2.092, 8.061, 3.425], [7.185, 9.29, 3.271], [9.76, 3.302, 0.127], [9.014, 7.982, 8.618], [0.715, 3.559, 3.834], [6.325, 2.415, 7.835], [5.633, 6.604, 0.462], [2.756, 5.624, 4.41], [2.357, 1.54, 3.363], [7.421, 6.833, 2.789], [0.678, 5.664, 1.957], [10.39, 10.143, 3.532], [6.304, 4.571, 3.286], [3.044, 5.946, 8.824], [7.208, 2.246, 2.748], [8.586, 0.223, 8.423], [4.401, 6.75, 2.756], [1.524, 0.02, 1.015], [4.667, 9.289, 3.656], [6.776, 10.053, 6.787], [1.451, 2.184, 5.829], [1.738, 10.458, 4.971], [3.705, 3.369, 8.915], [6.523, 0.547, 4.655], [0.87, 8.661, 8.779], [3.259, 5.36, 0.819], [8.925, 2.938, 7.792], [8.315, 5.42, 5.833], [9.114, 4.425, 2.372], [3.394, 8.88, 8.667], [5.941, 10.234, 1.139], [2.974, 3.927, 6.573], [9.549, 0.916, 5.736], [4.738, 3.057, 0.606], [5.466, 7.369, 4.986], [10.377, 1.786, 2.337], [5.998, 7.938, 8.38], [1.765, 3.197, 0.942], [8.623, 5.503, 8.355], [5.911, 10.555, 9.249], [10.078, 8.304, 1.598], [2.09, 8.124, 5.858], [10.193, 8.983, 6.473], [3.74, 0.753, 10.689], [3.843, 8.594, 1.012], [1.58, 7.936, 0.278], [8.369, 0.3, 1.456], [4.853, 1.138, 2.857], [3.92, 0.833, 8.008], [4.174, 2.011, 5.284], [4.501, 9.593, 6.032], [0.894, 0.572, 8.082], [7.712, 7.915, 5.566], [7.275, 8.463, 0.125], [6.118, 5.159, 8.518], [1.108, 3.264, 8.753], [8.9, 6.364, 0.291], [3.984, 3.597, 3.032], [7.077, 1.738, 10.489], [0.554, 5.623, 9.808], [0.398, 6.372, 7.133], [3.786, 6.727, 6.611], [10.022, 7.131, 4.278], [9.849, 9.868, 10.238], [7.441, 2.854, 5.521]], "Ta": [[6.345, 9.187, 5.082], [10.277, 10.0, 8.145], [5.083, 9.482, 7.934], [0.183, 3.704, 2.036], [3.502, 7.277, 4.698], [6.717, 0.364, 2.616]], "Zr": [[2.638, 3.526, 4.617], [2.486, 6.963, 1.752], [0.339, 1.284, 4.398], [5.182, 1.887, 9.474], [7.836, 1.197, 6.659], [5.779, 8.208, 1.734], [5.158, 4.878, 1.562], [2.384, 2.082, 7.596], [10.328, 7.611, 10.287], [4.368, 5.016, 7.502], [7.159, 6.607, 9.786], [5.831, 2.827, 4.308]]}}, "run_times": ["melt and quench on the learned potential PET-MAD-S 1.6 (with VASP's single points, to correct its pressure), 6 runs (99 to 102 atoms): 4,532 to 11,235 s each on 4 vCPUs (AMD EPYC, Intel Xeon).", "r²SCAN+rVV10 relaxation in VASP, 6 runs (99 to 102 atoms): 273 to 504 s each on 16 vCPUs (AMD EPYC, Intel Xeon).", "r²SCAN response to a field in VASP, 4 runs (99 to 102 atoms): 836 to 2,728 s each on 16 vCPUs (AMD EPYC, Intel Xeon).", "r²SCAN+rVV10 force constants in VASP, 4 runs (99 to 102 atoms): 440 to 949 s each on 16 vCPUs (AMD EPYC, Intel Xeon).", "r²SCAN+rVV10 elastic constants in VASP, 6 runs (99 to 102 atoms): 639 to 2,697 s each on 16 vCPUs (AMD EPYC).", "HSE06 levels in VASP, 4 runs (99 to 102 atoms): 194 to 345 s each on 16 vCPUs (AMD EPYC, Intel Xeon).", "r²SCAN optical spectrum in VASP, 4 runs (99 to 102 atoms): 977 to 1,874 s each on 16 vCPUs (AMD EPYC)."]}